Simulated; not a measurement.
{"property": "adsorption energy", "adsorbate": "ZnEt2", "adsorbate_name": "diethylzinc", "adsorbate_formula": "C4H10Zn", "surface": "bare amorphous Al₂O₃", "series": ["Adsorption of ZnEt2 on bare Al₂O₃, changing its form and face", "Adsorption of ZnEt2 on amorphous Al₂O₃, changing how the surface is ended"], "definition": "The energy of the slab with one adsorbate, less those of the relaxed clean slab and the free adsorbate, so that a negative one means binding. It has no zero-point, thermal or spin–orbit term.", "method": "Plane-wave PAW DFT, with a dipole correction and Gaussian smearing of 0.01 eV, extrapolated to none. r²SCAN+rVV10 relaxed the slabs at a cutoff of 570 eV with the Γ point. rev-vdW-DF2, RPBE-D3, HSE06-D3 and ωB97M-V are self-consistent single points on those structures, at 510 eV (570 for ωB97M-V). D3 is the dftd3 library's, with zero damping for RPBE and Becke–Johnson damping for HSE06. The free adsorbate is in a box, at Γ, relaxed from a conformer that the learned potential OrbMol chose. The DFT code's cutoffs are the middle of a smooth edge, and its single points have its search for lower electronic states. The slab's runs have no spin, and that with the adsorbate was tested for a magnetic state.", "slab": "The slab was cut from a glass that the learned potential PET-MAD-S 1.6 quenched from the melt, and that r²SCAN+rVV10 relaxed to zero stress. Its lower part is held, and carries three split water molecules. That potential placed the water, and annealed the slab, and r²SCAN+rVV10 then chose among several forms. Its cell has 36 Al, 57 O and 6 H, and one adsorbate on one side, which is 0.90 per nm².", "search": "The learned potential PET-MAD with D3 and another learned potential proposed poses from 240 starts and 48 further moves. DFT took a few steps in 13 trials, and went on to relax 7. The search was for the whole molecule, and didn't look for its reactions, whose products may lie much lower. Starts were put in contact, so a barrier may lie between the gas and a structure here.", "known_errors": "Against 25 measured energies of small molecules on bare MgO, TiO₂ and ZnO, r²SCAN+rVV10 passed our check. It missed them by 0.12 eV on average (20% of their mean), always binding too strongly, and changes between like cases by 0.08 eV (23%). The other methods' errors in the energies were 9% in rev-vdW-DF2, 17% in RPBE-D3, 24% in HSE06-D3 and 19% in ωB97M-V. None of those adsorbates had Zn, so this case counts as unchecked. In 76 adsorptions of molecules on silicon and, less often, its oxide and nitride, mostly weak ones, the mean differences from our values corrected to CCSD(T) were 8% (0.05 eV) for r²SCAN+rVV10, 10% for rev-vdW-DF2, 12% for ωB97M-V, 15% for RPBE-D3 and 17% for HSE06-D3. In 70 random cases, two searches that were at least as thorough as this one differed by over 0.05 eV in five (by up to 1.2 eV, or about 50%), and in a sixth only one of them found a minimum with the molecule whole. So a lower structure is missed in a few per cent or more. In 25 cases, 1.3 to 2 times the area moved the energy by 0.02 eV on average (1%), and 0.19 at most. In 27 cases on nine crystalline faces, a slab half as thick again moved it by 0.01 eV on average (1%) and 0.08 at most, but on rutile TiO₂(110) the thickness moved it by up to 0.3 eV (12%). ", "notes": ["This is one patch of 1.1 nm² of one glass, whose sites differ from each other and from other patches'."], "adsorption_energy_eV": {"r²SCAN+rVV10": -1.48, "rev-vdW-DF2": -1.16, "RPBE-D3": -1.2, "HSE06-D3": -1.52, "ωB97M-V": -1.48}, "agreement": "The 5 functionals agree on the sign. They span 0.36 eV, or 24% of r²SCAN+rVV10's value.", "lower_product_from_another_start": {"about": "So in r²SCAN+rVV10 the whole adsorbate is at best metastable. The barrier to this wasn't calculated and may be high, and other products may lie lower.", "binding": "It is split into C2H5Zn (bonded to the surface's O) and C2H5 (bonded to the surface's Al). Within the adsorbate 1 Zn–C bond opened. Within the slab 1 Al–O bond opened and 2 Al–O bonds formed.", "energy_from_the_same_zero_eV": {"r²SCAN+rVV10": -1.95, "rev-vdW-DF2": -1.68, "RPBE-D3": -1.6, "HSE06-D3": -2.01, "ωB97M-V": -1.95}}, "in_r²SCAN+rVV10": {"geometry": {"about": "A bond here is a distance within 0.4 Å of the sum of two covalent radii, or 0.3 Å with H.", "binding": "1 of its C is bonded to 1 Al of the surface; its Zn is bonded to 1 Al and 1 O of the surface. Within the slab 1 Al–O bond opened and 1 Al–O bond formed.", "bonds_to_the_surface": {"adsorbate C (which had bonds to 1 C, 2 H and 1 Zn) to surface Al (which had bonds to 3 O)": {"ang": [2.09], "bond_index_ICOBI": [0.52]}, "adsorbate Zn (which had bonds to 2 C) to surface O (which had bonds to 3 Al)": {"ang": [2.07], "bond_index_ICOBI": [0.14]}, "adsorbate Zn (which had bonds to 2 C) to surface Al (which had bonds to 3 O)": {"ang": [2.74], "bond_index_ICOBI": [0.05]}}, "height_of_its_lowest_C_over_the_outermost_O_ang": 0.87, "its_most_changed_bonds_free_and_adsorbed_ang": {"Zn–C": [[1.93, 2.156], [1.93, 1.976]], "C–H": [[1.096, 1.11], [1.094, 1.099], [1.096, 1.101], [1.092, 1.094]]}, "angles_free_and_adsorbed_deg": {"at its bonded Zn": [[179.8], [119.9]]}, "largest_move_in_the_slab_but_for_H_ang": {"Al": 0.52}, "shortest_distance_to_its_periodic_images_ang": 4.54}, "parts_of_the_energy_eV": {"straining_the_slab": 0.9, "straining_the_adsorbate": 1.41, "between_its_periodic_images_without_the_slab": -0.01, "joining_the_two_in_those_shapes": -3.78}, "rVV10's_term_within_the_whole_eV": -0.43, "bader_charges_e": {"net_on_the_adsorbate's_atoms": -0.05, "at_its_closest_bonds_before_and_after": {"adsorbate C (which had bonds to 1 C, 2 H and 1 Zn)": [-0.31, -0.65], "surface O (which had bonds to 3 Al)": [-1.71, -1.63], "adsorbate Zn (which had bonds to 2 C)": [0.78, 0.99], "surface Al (which had bonds to 3 O)": [2.54, 2.55]}}, "dipole_of_the_free_adsorbate_debye": 0.04, "shift_of_the_vacuum_level_on_adsorption_eV": -0.38, "other_relaxed_structures": [{"binding": "1 of its C is bonded to 1 Al of the surface; its Zn is bonded to 1 Al and 1 O of the surface. Within the slab 1 Al–O bond opened and 1 Al–O bond formed.", "closest_bonds": ["adsorbate C (which had bonds to 1 C, 2 H and 1 Zn) to surface Al (which had bonds to 3 O), 2.09 Å", "adsorbate Zn (which had bonds to 2 C) to surface O (which had bonds to 3 Al), 2.07 Å"], "energy_from_the_same_zero_eV": -1.42}, {"binding": "1 of its C is bonded to 1 Al of the surface; its Zn is bonded to 1 O of the surface.", "closest_bonds": ["adsorbate C (which had bonds to 1 C, 2 H and 1 Zn) to surface Al (which had bonds to 3 O), 2.12 Å", "adsorbate Zn (which had bonds to 2 C) to surface O (which had bonds to 2 Al), 2.03 Å"], "energy_from_the_same_zero_eV": -1.39}], "structure": {"about": "In Å, from the slab's nearest atom, with z along the outward normal.", "cell_ang": [[10.363, 0.0, 0.0], [-0.074, 10.699, 0.0], [0.0, 0.0, 34.0]], "adsorbate": ["Zn 1.71 0.10 1.15", "C 3.25 -2.54 1.09", "C 2.22 -1.68 1.83", "H 2.85 -2.95 0.16", "H 4.15 -1.98 0.84", "H 3.54 -3.42 1.67", "H 2.59 -1.49 2.84", "H 1.30 -2.27 1.98", "C 3.99 1.63 2.35", "C 2.50 1.87 2.10", "H 4.60 2.21 1.65", "H 4.29 1.92 3.36", "H 4.26 0.58 2.21", "H 1.89 1.43 2.91", "H 2.27 2.94 2.30"], "nearest_atoms_of_the_slab": ["O 0.00 0.00 0.00", "Al 1.96 2.67 0.24", "Al 2.24 -2.81 -2.13", "O 4.80 -0.26 -0.91", "O 0.49 -3.13 -0.96", "O 2.56 1.41 -0.96", "O 5.40 2.58 -0.92", "O 3.04 3.92 -0.19", "O 1.78 -1.09 -1.69", "O 2.63 -4.56 -2.24", "O 0.26 2.66 0.22", "O 4.04 -2.65 -2.50", "Al 0.19 -1.40 -0.96", "Al 5.24 -1.52 -1.96", "Al 4.26 1.27 -1.37", "Al 1.55 0.60 -2.13", "Al 4.51 4.23 -1.01", "O 5.36 -4.95 -0.80", "O 6.77 -2.32 -1.27", "Al -0.79 1.56 -0.63", "Al 4.36 -4.45 -3.10"]}}, "orbital_levels_from_the_vacuum_eV": {"about": "A thin slab's edges differ from a thick crystal's, and may be those of either face. An empty level within 1.2 eV of the vacuum is left out.", "r²SCAN+rVV10": {"clean_slab_over_the_whole_zone": {"highest_filled": -7.2, "lowest_empty": -2.87}, "free_adsorbate": {"highest_filled": -5.64}, "with_the_adsorbate_on_the_mesh": {"highest_filled": -5.8, "lowest_empty": -2.52, "shares_of_those_on_the_adsorbate": [0.81, 0.03]}}, "HSE06": {"clean_slab_over_the_whole_zone": {"highest_filled": -8.03, "lowest_empty": -2.64}, "free_adsorbate": {"highest_filled": -6.17}, "with_the_adsorbate_on_the_mesh": {"highest_filled": -6.37, "lowest_empty": -2.29, "shares_of_those_on_the_adsorbate": [0.86, 0.03]}}}, "runs_below": "They are those on the slab with its adsorbate, and any that ran out of memory. The references' had like inputs, and are left out with their warnings. The first steps were stopped after six on purpose, which the DFT code can call a failure.", "run_times": ["run in the DFT code that needed more memory: 34 s on 8 vCPUs (AMD EPYC).", "relaxations with a learned potential, and not DFT (114 atoms): 45 s on one shared H100.", "search for poses with the learned potential PET-MAD-S 1.6.0 and D3 (114 atoms): 1,184 s on 16 vCPUs (AMD EPYC).", "r²SCAN+rVV10 first steps from several poses in the DFT code, 4 runs (114 atoms): 100 to 813 s each on 8 vCPUs (AMD EPYC, Intel Xeon).", "r²SCAN+rVV10 relaxation, 7 runs (114 atoms): 50 to 527 s each on 8 vCPUs (AMD EPYC, Intel Xeon).", "r²SCAN+rVV10 single point, 4 runs (114 atoms): 92 to 299 s each on 8 vCPUs (AMD EPYC, Intel Xeon).", "rev-vdW-DF2 and RPBE single points, 2 runs (114 atoms): 53 to 61 s each on 8 vCPUs (Intel Xeon).", "HSE06 single point, 2 runs (114 atoms): 258 to 295 s each on 8 vCPUs (AMD EPYC).", "ωB97M-V single point, 2 runs (114 atoms): 639 to 1,277 s each on 8 vCPUs (AMD EPYC, Intel Xeon)."]}